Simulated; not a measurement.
{"formula": "Na3BiO(OH)4·2H2O", "space_group": "P-1", "property": "one free layer's structure and bands, and the energy to peel it off the crystal", "method": {"name": "r²SCAN+rVV10, with HSE06 for the gap that is marked so", "program": "dft", "known_error": "In our tests its exfoliation energies lay within the wide scatter of measurements for three crystals and 35% under the one measurement for a fourth, the gaps of 11 monolayers were on average a fifth narrower than tunnelling spectra give on a substrate (which itself narrows them), and the ionisation energies of three dichalcogenides were within 0.15 eV of the usual values on a substrate, so that with the narrow gaps their affinities came out 0.4 to 0.6 eV too large, while wide-gap BN's ionisation energy was 1.5 eV too small. Those tests were all without HSE06."}, "notes": ["The layers touch through hydrogen atoms and may be held by hydrogen bonds, which hold none of the crystals in our tests.", "Here k is in the reciprocal vectors of the layer's cell.", "The layer's other figures leave out spin–orbit coupling.", "The shortest contact between the crystal's layers is O–H.", "The layer was relaxed with about 14 Å of vacuum between its images, keeping its symmetry, and wasn't tested for distortions or unstable vibrations. Its cell is converged to about 0.3% by its stress, with any steps made between relaxations in fixed cells.", "The space group and the ground state are the bulk crystal's, as are the sizes of the errors in the later notes, though their warnings about the method hold for the layer too.", "The remaining notes are on the crystal's structure and ground state.", "Without spin–orbit coupling, a wide gap in r²SCAN+rVV10 of an oxide of Bi is typically within about 10% of the measured edge of absorption.", "With spin–orbit coupling a gap in r²SCAN+rVV10 is usually too narrow, so it needn't be nearer the real one than the gap without."], "caution": "Some of these results are doubtful; see the notes after them.", "values": {"exfoliation_energy_meV_per_Å2": 43.3, "exfoliation_energy_meV_per_atom": 51, "exfoliation_energy_without_relaxing_the_layer_meV_per_Å2": 102.3, "layer_band_gap_eV": 4.22, "layer_gap_is_direct": false, "layer_least_direct_gap_eV": 4.36, "layer_valence_top_at": "k = (0.5, 0)", "layer_conduction_bottom_at": "Γ", "layer_band_gap_hse06_eV": 4.76, "layer_band_gap_with_spin_orbit_eV": 4.09, "layer_ionisation_energy_eV": 5.37, "layer_electron_affinity_eV": 1.15, "layer_magnetic_order": "none", "layer_thickness_between_outermost_nuclei_Å": 8.47, "layer_strain_when_freed_percent": {"least": -0.1, "greatest": 0.8}, "layer_spacing_in_the_crystal_Å": 8.01, "shortest_contact_between_layers_Å": 1.58}, "structure": {"free_layer": {"layer_group_in_its_standard_setting": "p-1", "cell": {"a": 6.781, "b": 7.404, "gamma": 115.43}, "columns": ["element", "x", "y", "height_Å"], "atoms": [["Na", 0.1839, 0.1331, -1.156], ["Na", 0.4425, 0.6176, -1.127], ["Na", 0.6921, 0.1095, -1.094], ["Na", 0.3079, 0.8905, 1.094], ["Na", 0.5575, 0.3824, 1.127], ["Na", 0.8161, 0.8669, 1.156], ["Bi", 0.9482, 0.604, -1.406], ["Bi", 0.0518, 0.396, 1.406], ["O", 0.4672, 0.6014, -3.545], ["O", 0.5671, 0.0473, -3.391], ["O", 0.3083, 0.2212, -3.39], ["O", 0.8235, 0.8603, -1.284], ["O", 0.5825, 0.372, -1.156], ["O", 0.298, 0.8604, -1.151], ["O", 0.0634, 0.3745, -0.659], ["O", 0.9366, 0.6255, 0.659], ["O", 0.702, 0.1396, 1.151], ["O", 0.4175, 0.628, 1.156], ["O", 0.1765, 0.1397, 1.284], ["O", 0.6917, 0.7788, 3.39], ["O", 0.4329, 0.9527, 3.391], ["O", 0.5328, 0.3986, 3.545], ["H", 0.576, 0.6349, -4.234], ["H", 0.1984, 0.1731, -4.074], ["H", 0.5062, 0.92, -3.844], ["H", 0.464, 0.1133, -3.549], ["H", 0.3952, 0.4457, -3.547], ["H", 0.7878, 0.8666, -2.213], ["H", 0.5282, 0.344, -2.064], ["H", 0.352, 0.907, -2.044], ["H", 0.648, 0.093, 2.044], ["H", 0.4718, 0.656, 2.064], ["H", 0.2122, 0.1334, 2.213], ["H", 0.6048, 0.5543, 3.547], ["H", 0.536, 0.8867, 3.549], ["H", 0.4938, 0.08, 3.844], ["H", 0.8016, 0.8269, 4.074], ["H", 0.424, 0.3651, 4.234]], "relaxed_in": "r²SCAN+rVV10"}, "bulk_crystal": {"cell": {"a": 6.748, "b": 7.412, "c": 8.024, "alpha": 89.28, "beta": 92.54, "gamma": 64.21}, "sites": [["Na", "2i", 0.0502, 0.1243, 0.3705], ["Na", "2i", 0.2069, 0.3846, 0.633], ["Na", "2i", 0.3075, 0.6384, 0.3584], ["Bi", "2i", 0.4643, 0.8891, 0.6796], ["O", "2i", 0.0886, 0.1228, 0.6565], ["O", "2i", 0.1297, 0.1111, 0.084], ["O", "2i", 0.1808, 0.3794, 0.3502], ["O", "2i", 0.255, 0.701, 0.0655], ["O", "2i", 0.2569, 0.3805, 0.924], ["O", "2i", 0.3305, 0.6419, 0.6597], ["O", "2i", 0.431, 0.8774, 0.4218], ["H", "2i", 0.027, 0.8236, 0.9642], ["H", "2i", 0.0491, 0.1481, 0.7712], ["H", "2i", 0.1273, 0.4127, 0.2351], ["H", "2i", 0.1825, 0.9645, 0.0751], ["H", "2i", 0.2482, 0.496, 0.9931], ["H", "2i", 0.2218, 0.2873, 0.9894], ["H", "2i", 0.3224, 0.618, 0.7776], ["H", "2i", 0.404, 0.6838, 0.0514]], "relaxed_in": "r²SCAN+rVV10", "starting_structure": "a calculated one from the Materials Project"}}, "ground_state": {"method": "r²SCAN+rVV10", "program": "dft", "energy_above_hull_meV_per_atom": 0, "magnetic_order": "none"}, "notes_on_the_results": {"notes": ["The layer changes its shape when it's freed, with atoms moving by up to 1.4 Å.", "In the search for a better stacking of the layers, at least one stacking formed or broke a bond as its atoms relaxed, and is counted as it was before that.", "Where the edges lie is less sure than the gap, since other valleys may come close.", "In HSE06, by the DFT code, at the same positions and without spin–orbit coupling, the layer's gap is 4.76 eV, indirect by 0.13 eV. The crystal's gap in HSE06 is 5.41 eV.", "In the DFT code's r²SCAN+rVV10, the layer's gap is 4.09 eV with spin–orbit coupling and 4.22 eV without.", "The lowest empty level lies so near the vacuum's that it may be a diffuse state, which spreads out from the layer's faces. Its depth, and so the gap and the affinity, can depend much on the functional."]}, "run_times": {"this_property": ["r²SCAN+rVV10 single point, 22 runs (38 atoms): from 9 s to 14 s (both of those: 48 k-points) on 16 vCPUs (AMD EPYC), summing to 4.0 min.", "r²SCAN+rVV10 relaxation in a fixed cell, 9 runs (38 atoms): from 16 s (12 k-points, cell with vacuum, 6 steps) to 39 s (48 k-points, 18 steps) on 16 vCPUs (AMD EPYC), summing to 3.6 min.", "r²SCAN+rVV10 single point with band energies, 4 runs (38 atoms, 12 k-points, cell with vacuum): from 25 s (bands at 45 k-points) to 38 s (bands at 67 k-points) on 16 vCPUs (AMD EPYC), summing to 2.1 min.", "HSE06 single point with band energies (38 atoms, 9 k-points, bands at 3 k-points, cell with vacuum): 50 s on 32 vCPUs (AMD EPYC).", "HSE06 single point with band energies (38 atoms, 18 k-points, bands at 4 k-points): 35 s on 16 vCPUs (AMD EPYC).", "r²SCAN+rVV10+SOC single point with band energies, 2 runs (38 atoms, 9 k-points, cell with vacuum): 77 s (bands at 15 k-points) and 86 s (with a search for the band edges over many further k-points) on 16 vCPUs (AMD EPYC).", "Together these used 3.9 vCPU-hours."]}}